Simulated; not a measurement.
{"formula": "Y4SiTeSe2", "space_group": "P2/m", "property": "plasma frequency and Fermi velocity", "method": {"name": "r²SCAN+rVV10", "program": "The DFT code and BoltzTraP2 26.3.1", "known_error": "In our tests on 28 metals, its plasma frequencies missed the measured ones by 13% in the median and were mostly too high, most of all in the magnets Fe and FeSn, at 1.7 and 2.6 times the measured."}, "notes": ["BoltzTraP2 interpolated the bands from 2124 irreducible k-points. The sums over the Fermi surface are at 300 K, without spin–orbit coupling. The plasma frequency is Drude's, unscreened. All electrons are taken to have one mean free path λ, which isn't calculated. Correlations that make electrons heavier are left out."], "values": {"plasma_frequency_eV": 3.78, "rms_fermi_velocity_1e5_m_per_s": 6.43, "resistivity_times_mean_free_path_1e-16_ohm_m2": 23.3, "lowest_plasma_frequency_eV": 3.11, "highest_plasma_frequency_eV": 4.26, "resistivity_times_mean_free_path_along_best_axis_1e-16_ohm_m2": 18.9, "resistivity_times_mean_free_path_along_worst_axis_1e-16_ohm_m2": 33.5}, "structure": {"cell": {"a": 7.148, "b": 4.139, "c": 7.299, "beta": 109.27}, "sites": [["Y", "2m", 0.2559, 0, 0.7759], ["Y", "2n", 0.2421, 0.5, 0.2295], ["Si", "1a", 0, 0, 0], ["Te", "1f", 0, 0.5, 0.5], ["Se", "1e", 0.5, 0.5, 0], ["Se", "1g", 0.5, 0, 0.5]], "relaxed_in": "r²SCAN+rVV10", "starting_structure": "a calculated one from the Alexandria database"}, "ground_state": {"method": "r²SCAN+rVV10", "program": "dft", "energy_above_hull_meV_per_atom": 33, "magnetic_order": "none"}, "notes_on_the_results": {"notes": ["The plasma frequency is 4.26 eV at 6° from a, 3.88 along b and 3.11 at 6° from the normal to the ab plane, with a root mean square of 3.78. On their own k-mesh, these sums have 0.34 states per eV and atom at the Fermi level.", "The resistivity times λ is 18.9 × 10⁻¹⁶ Ω m² at 4° from a, 21.7 along b and 33.5 at 4° from the normal to the ab plane, with a harmonic mean of 23.3."]}, "run_times": {"this_property": ["r²SCAN+rVV10 single point with band energies, 7 runs (8 atoms, 240 k-points): from 11 s (bands at 113 k-points) to 41 s (bands at 2,124 k-points) on 16 vCPUs, summing to 2.2 min.", "BoltzTraP2, band interpolation and Boltzmann transport, 4 runs (8 atoms, 4 bands): from 4 s (113 irreducible k-points) to 19 s (2,124 irreducible k-points) on 4 vCPUs (AMD EPYC), summing to 35 s.", "Together these used 38 vCPU-minutes."]}}